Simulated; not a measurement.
{"material": "amorphous In₅₁Sn₄₉ oxide", "nominal_atomic_percent": {"In": 18.58, "O": 63.57, "Sn": 17.85}, "how_its_cells_were_made": "The learned potential PET-MAD-S 1.6 cooled 6 melts of about 97 atoms (starting temperature 3300 to 4000 K) at 74 to 87 K/ps, with its pressure corrected to DFT's, to 45% of their starting temperature, and then to 300 K in a few ps. VASP, in r²SCAN+rVV10 without spin, then relaxed each glass's atoms and volume at 0 K. Springs kept the hot anions from pairing. So fast a quench leaves more disorder than a real glass has, and the composition may really crystallise or unmix.", "cell": "Number 2 of 6. One cell's values scatter about the glass's.", "atoms_in_the_cell": {"In": 18, "O": 61, "Sn": 17}, "structure": {"method": "A learned potential's quench, last relaxed in r²SCAN+rVV10 by our DFT code.", "cubic_cell_side_angstrom": 10.696, "positions_angstrom": {"In": [[8.02, 1.36, 0.74], [9.85, 5.85, 4.89], [0.81, 2.75, 6.41], [6.08, 2.21, 6.83], [9.86, 7.57, 9.94], [0.94, 8.79, 6.54], [5.47, 0.26, 4.3], [7.73, 8.19, 5.03], [5.32, 6.23, 2.92], [3.73, 3.13, 4.38], [10.0, 9.34, 3.03], [5.56, 3.46, 10.29], [7.81, 5.35, 0.8], [1.69, 0.42, 4.19], [7.03, 8.94, 1.2], [2.53, 6.08, 4.64], [9.02, 3.85, 8.61], [4.64, 8.1, 6.08]], "O": [[1.48, 0.75, 6.26], [8.36, 5.86, 9.32], [7.84, 3.37, 10.39], [1.01, 9.03, 1.71], [9.78, 1.91, 7.57], [6.29, 8.37, 7.67], [2.52, 4.05, 6.02], [8.04, 4.53, 4.42], [8.2, 0.52, 9.54], [4.8, 0.11, 8.38], [8.7, 2.54, 2.34], [5.73, 9.64, 10.36], [1.6, 6.41, 0.11], [9.89, 9.96, 7.13], [1.51, 6.83, 2.98], [6.93, 7.02, 1.81], [0.33, 4.3, 9.23], [5.88, 10.27, 2.34], [7.62, 3.62, 7.13], [4.01, 7.12, 1.44], [3.3, 9.69, 0.78], [6.14, 6.67, 4.84], [10.14, 2.0, 4.84], [1.84, 2.47, 3.88], [0.8, 3.63, 1.21], [7.84, 8.36, 9.82], [6.04, 9.36, 5.31], [4.89, 3.12, 8.31], [8.64, 10.16, 1.56], [10.55, 9.58, 10.11], [2.18, 2.35, 8.26], [0.92, 6.69, 5.88], [3.73, 4.93, 3.39], [5.35, 3.94, 5.64], [4.25, 7.47, 9.24], [0.43, 7.48, 8.31], [8.7, 10.04, 4.58], [9.66, 6.35, 0.96], [3.58, 6.42, 6.41], [2.71, 1.5, 0.67], [0.93, 9.25, 4.48], [5.12, 2.08, 3.13], [0.25, 1.51, 10.25], [4.27, 1.37, 5.85], [3.8, 7.8, 4.04], [10.69, 4.65, 3.39], [5.85, 5.69, 7.59], [9.22, 7.5, 3.72], [3.02, 9.29, 6.9], [8.44, 6.63, 6.33], [5.85, 1.62, 0.46], [2.2, 10.39, 9.17], [0.4, 0.74, 2.37], [2.75, 5.23, 8.63], [6.38, 4.36, 2.05], [3.42, 10.51, 3.21], [7.27, 0.5, 7.1], [3.5, 4.02, 0.11], [5.7, 5.6, 10.34], [7.14, 1.7, 4.87], [10.38, 4.52, 6.69]], "Sn": [[10.08, 0.33, 8.82], [1.76, 3.04, 10.15], [6.8, 10.04, 8.68], [3.54, 6.04, 10.49], [7.01, 5.22, 6.01], [3.87, 9.36, 9.55], [8.88, 0.8, 5.88], [0.98, 5.67, 7.76], [0.66, 5.61, 1.68], [7.08, 3.1, 3.42], [6.59, 6.87, 8.99], [2.77, 8.42, 2.46], [1.27, 10.66, 0.53], [4.41, 0.71, 1.54], [0.01, 2.67, 2.92], [3.08, 0.66, 7.44], [4.09, 4.66, 7.24]]}}, "density": {"method": "The volume that VASP's r²SCAN+rVV10 gave after the learned potential's quench.", "known_error": "It was 4% from the measured density (root mean square) in 45 oxide glasses and dense films.", "g_per_cm3": 6.87}, "thermal_conductivity": {"method": "Calculated by the harmonic theory of Allen and Feldman, in r²SCAN+rVV10 without spin, by our plane-wave PAW DFT code. That relaxed the cell's atoms again at its volume, to 0.003 eV/Å, and found its force constants by perturbation theory, at 500 eV and Γ. They were interpolated to 4×4×4 wavevectors, with the long-ranged forces of the Born charges. A mode's diffusivity sums its couplings to the others by the heat flux, and we gave that sum's delta function a Gaussian's standard deviation of 1.1 meV, which is four spacings of the lower half of the modes. The modes have Bose–Einstein statistics, and the structure is frozen at every temperature. Anharmonicity, the long free paths of sound waves, any electrons' heat and a film's interfaces are left out.", "known_error": "It usually reads low, and it failed its check on films. For about 55 bulk oxide glasses at room temperature, it gave a median 0.8 of the measured value, and 0.65 to 1.1 for eight in ten. About a quarter of those were measured as diffusivities, which we multiplied by our own heat capacities. For 19 oxide and nitride films the median was 0.8 too, but that range was 0.5 to 1.6, and it predicted the changes between one laboratory's films no better than assuming none. In–Zn and In–Ga–Zn oxides read 0.45 to 0.75, and no oxide of Hf or Zr could be checked. Other temperatures are nearly unchecked, and the cold values can be much lower still, as Si₃N₄'s was at 100 K.", "at_300_k_w_per_m_k": 0.822, "along_x_y_and_z_at_300_k_w_per_m_k": [0.796, 0.872, 0.797], "by_temperature_w_per_m_k": {"100 K": 0.445, "150 K": 0.592, "200 K": 0.697, "250 K": 0.77, "300 K": 0.822, "400 K": 0.885, "500 K": 0.919, "600 K": 0.939}}, "dielectric_response": {"method": "Perturbation theory in r²SCAN+rVV10 by our DFT code, on a shifted 2×2×2 mesh, with the ions' part from the harmonic modes at Γ. One soft mode can dominate that part in a cell.", "known_error": "These weren't themselves checked against measurements. In 356 oxide cells both constants were a median 2% above those of a method in VASP, whose static constant erred by about 25% against measured oxides. That one was 1.6 to 1.8 times too high for five of nine films with much La or Zr, and only 0.4 to 0.6 of the four highest measured constants, those of Nb₂O₅, SrTa₂O₆, LaLuO₃ and a bismuth borate.", "electronic_dielectric_constant": 4.49, "static_dielectric_constant": 16.4, "mean_born_charges_e": {"In": 3.33, "O": -2.13, "Sn": 4.11}}, "run_times": ["r²SCAN+rVV10 relaxation, perturbation theory with a field and Allen–Feldman sums in our DFT code (96 atoms): 564 s on 16 vCPUs (AMD EPYC)."]}